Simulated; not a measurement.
{"formula": "C12H20Cl2ORuS", "space_group": "P-1", "property": "Bader charges", "method": {"name": "r²SCAN+rVV10, with Bader's analysis of the density", "program": "our DFT code", "known_error": "In our tests on over 100 crystals, our DFT code's and VASP's mean charges of an element differed by 0.01 e in the median, and by about 0.3 e at most, in perchlorates, where our DFT code's match a calculation with all the electrons."}, "notes": ["Sites are numbered by element in the order of the structure's list, and are given only where an element's atoms differ by 0.05 e or more.", "A Bader charge is not an oxidation state: in a salt it's usually smaller, and in an alloy it also counts how the atoms share the space.", "Our own script averages the atoms' charges, and gives any maximum of the density on a bond between two like atoms of a non-metal or metalloid to those atoms.", "The remaining notes are on the crystal's structure and ground state.", "In a crystal of molecules, the gap in r²SCAN+rVV10 was typically 35 to 45% narrower than by G₀W₀ in our tests."], "structure": {"cell": {"a": 7.693, "b": 9.149, "c": 10.727, "alpha": 108.56, "beta": 94.42, "gamma": 97.92}, "sites": [["Ru", "2i", 0.2066, 0.1849, 0.24], ["H", "2i", 0.0656, 0.3795, 0.6406], ["H", "2i", 0.0109, 0.8145, 0.4775], ["H", "2i", 0.0685, 0.646, 0.5116], ["H", "2i", 0.0498, 0.3647, 0.0359], ["H", "2i", 0.1224, 0.0889, 0.9435], ["H", "2i", 0.1476, 0.6504, 0.1222], ["H", "2i", 0.1932, 0.5711, 0.2488], ["H", "2i", 0.1789, 0.4953, 0.8822], ["H", "2i", 0.2047, 0.2964, 0.8396], ["H", "2i", 0.2524, 0.8989, 0.0213], ["H", "2i", 0.3225, 0.1227, 0.5201], ["H", "2i", 0.355, 0.3007, 0.6589], ["H", "2i", 0.3649, 0.628, 0.1641], ["H", "2i", 0.3587, 0.9912, 0.7068], ["H", "2i", 0.3867, 0.4487, 0.9215], ["H", "2i", 0.4063, 0.7236, 0.668], ["H", "2i", 0.4552, 0.4668, 0.2607], ["H", "2i", 0.5022, 0.2793, 0.5346], ["H", "2i", 0.5353, 0.8562, 0.1491], ["H", "2i", 0.4219, 0.9103, 0.289], ["C", "2i", 0.0311, 0.3088, 0.5362], ["C", "2i", 0.1916, 0.4105, 0.0494], ["C", "2i", 0.2262, 0.5738, 0.1522], ["C", "2i", 0.2292, 0.1307, 0.0253], ["C", "2i", 0.2438, 0.4122, 0.9148], ["C", "2i", 0.2824, 0.2962, 0.0936], ["C", "2i", 0.3049, 0.0224, 0.0694], ["C", "2i", 0.3674, 0.2489, 0.554], ["C", "2i", 0.418, 0.3446, 0.2018], ["C", "2i", 0.439, 0.0714, 0.1817], ["C", "2i", 0.4949, 0.2336, 0.2453], ["C", "2i", 0.4858, 0.0445, 0.768], ["O", "2i", 0.2959, 0.4983, 0.4968], ["S", "2i", 0.2275, 0.3293, 0.4613], ["Cl", "2i", 0.0691, 0.9659, 0.2971], ["Cl", "2i", 0.0811, 0.7417, 0.7781]], "relaxed_in": "r²SCAN+rVV10", "starting_structure": "a measured one from the Crystallography Open Database"}, "values": {"mean_charges_e": {"Ru": 0.89, "H": 0.07, "C": -0.08, "O": -1.35, "S": 1.34, "Cl": -0.62}, "charges_of_unlike_sites_e": {"H1": 0.08, "H2": 0.12, "H3": 0.13, "H4": 0.04, "H5": 0.13, "H6": 0.03, "H7": 0.03, "H8": 0.03, "H9": 0.03, "H10": 0.12, "H11": 0.1, "H12": 0.06, "H13": -0.01, "H14": 0.05, "H15": -0.01, "H16": 0.14, "H17": 0.1, "H18": 0.1, "H19": 0.03, "H20": 0.06, "C1": -0.22, "C2": 0.08, "C3": -0.02, "C4": -0.12, "C5": -0.04, "C6": -0.08, "C7": -0.11, "C8": -0.2, "C9": -0.11, "C10": -0.06, "C11": -0.1, "C12": -0.02}, "mean_basin_volumes_Å3": {"Ru": 14.1, "H": 6.2, "C": 9.5, "O": 17.6, "S": 10.5, "Cl": 31.0}}, "ground_state": {"method": "r²SCAN+rVV10", "program": "our DFT code", "energy_above_hull_meV_per_atom": 117, "magnetic_order": "none"}, "notes_on_the_results": {"notes": ["The basins leave out 2% of the cell, where the density is under 0.001 electrons per bohr³.", "The remaining notes are on the crystal's structure and ground state.", "Its volume ends 7% smaller than in the measured structure from which it began. The calculation leaves out thermal and zero-point expansion."]}, "run_times": {"this_property": ["Our DFT code, r²SCAN+rVV10 single point with Bader charges (74 atoms, 60 k-points): 49 s on 16 vCPUs (AMD EPYC)."]}}